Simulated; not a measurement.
{"film": "amorphous In–Ga–Zn oxide (In:Ga:Zn = 1:3:6)", "defect": "an oxygen vacancy", "method": "Plane-wave PAW DFT in VASP 6.6.1, with the potentials In_d, Ga_d_GW, Zn, O and H, at 450 eV, in a periodic amorphous cell of about 72 metal atoms, made self-consistent at the one k-point (¼, ¼, ¼). Each run begins with a rough one in PBEsol, which in a charged cell gives a BRMIX warning, as it starts from neutral atoms. Every run is a single point at a structure that r²SCAN relaxed in our DFT code, in a cell that a learned potential had quenched. A defect's structure is a minimum from a search about one site. It needn't be the lowest there, nor its charge the stable one. The cell has one defect for about 100 O, and a uniform background cancels any charge. Its O are matched to the perfect film's by the least movement, which also names any vacant site, and a distance from the defect is from the nearest of that site and its H. The O K edge is the absorption of X-rays by one O's 1s electron, in the dipole approximation, as the mean of three polarisations. The cell is made self-consistent, without spin, with a whole 1s electron or half of one taken from that O and from the cell, in the meta-GGA r²SCAN or LAK. With that density held, the empty levels are found at four special k-points. A line's energy is its level, plus the cost in total energy of the whole hole in the same functional, plus one constant for each method, which puts crystalline ZnO's highest peak at 537.6 eV, the median of seven published spectra, which span 1.1 eV. Lines are Gaussians, 1 eV wide at half height, and there are no vibrations or excitations of a second electron. Everything is for 528 to 548 eV. The edge is where the cross-section first reaches 0.25 Mb, the mean energy is weighted by it, and a peak is a maximum that stands out by 3% of the highest. An initial-state shift is the depth of r²SCAN's 1s level with no hole, less the mean in the perfect cell. For that, the levels of the half of the atoms that lie furthest from the defect are aligned with the perfect cell's. The O is the hydroxyl's, or at a vacancy the one within 4 Å whose level the vacancy changes most, up or down. It's compared with the O at the same site of the perfect film. A film's spectrum would be the mean over all its O. The initial-state shifts aren't corrected for the charged defect's periodic images or background. In, Ga and Zn count as bonded to O within 2.65, 2.35 and 2.5 Å, and to H within 2.45, 2.2 and 2.25, and H to O within 1.3.", "film's_making": "The film is modelled by 8 cubic, periodic and stoichiometric cells of 154 atoms, with no surface and no hydrogen of their own. A learned potential cooled each from a melt, at 10 K/ps from 1,900 to 700 K, at no pressure. r²SCAN relaxed the cells to zero pressure, though a cube keeps a shear stress of about 1 GPa, and aged them: it put a vacancy (neutral, and +2) or a proton at each O, or a hydride beside each metal atom, relaxed, undid that and relaxed again, and kept any form that was over 0.04 eV lower with no O–O or metal–metal bond. A wider search can still find lower ones. A sputtered or ALD film isn't made so, and its structure may differ.", "known_errors": "At three sites in r²SCAN with a whole hole, a 3×3×3 mesh in place of the four k-points changed the cross-section by 1% on average, and moved the edge and peaks by at most 0.1 eV, though a faint peak can come or go. No larger cell was tried, and no second code has repeated a spectrum.", "lab_check": "Six measured peaks of crystalline β-Ga₂O₃, In₂O₃ and Mg(OH)₂ were compared with our nearest ones. On the scale that we had fixed beforehand, from the highest peaks of ZnO and MgO, r²SCAN's with a whole hole were 1.0 eV off on average, or 30% of the peaks' spacing, which misses our bar of 15%. That matched different peaks of MgO, so after seeing the spectra we set the scale here on ZnO alone. On it the miss is 0.5 eV (15%) with a whole hole in either functional, which is no fresh test. Half a hole does as well on the oxides, but gives no separate first peak in the hydroxide. The heights weren't checked, and we found no measured spectrum of a film like these or of a defect.", "series": "O K edges: oxygen vacancies in amorphous In–Ga–Zn oxide (In:Ga:Zn = 1:3:6)", "cell": {"name": "cell 6, site 112", "atoms_with_no_defect": "In7 Ga21 Zn42 O84", "side_Å": 12.43, "film's_density_g/cm³": 5.44}, "charge": "+2", "metals_about_the_vacant_site_in_the_perfect_film": "GaZn3", "atoms_within_4_Å_of_the_defect_or_described_below,_by_their_numbers_in_this_cell,_xyz_in_Å": "the vacant site: 0.00 0.00 0.00; O 143: 0.30 -1.56 -0.44; Zn 49: -1.13 0.93 1.38; Zn 51: -1.59 -0.98 -0.84; O 74: -1.95 0.86 -0.26; Ga 22: 1.97 -0.90 -0.01; O 148: 2.06 -0.08 -1.73; Zn 40: 0.49 -0.98 -2.54; Ga 7: 1.87 1.74 -1.51; O 94: 0.29 -1.96 2.24; O 123: 0.19 2.26 -1.96; O 120: 2.80 -0.16 1.40; O 138: -0.09 2.12 2.33; Zn 31: -1.41 2.67 -1.01; O 147: -1.48 -0.70 -2.78; O 99: 2.35 2.32 0.15; O 114: -2.16 -0.25 2.56; O 93: -2.32 -2.45 0.19; In 4: -0.22 -3.38 0.64; Ga 26: -0.80 -1.21 3.52; O 115: 3.10 -2.29 -0.72", "about_this_form": ["A wider search in r²SCAN has since found a lower form at this site and charge.", "The film doesn't go back once this defect is undone, so its changes include a lasting rearrangement."], "O": "atom 94", "is": "the most changed O within 4 Å", "neighbours_(and_how_many_O_each_metal_has)": "Ga at 1.84 Å (4 O), Zn at 1.93 Å (4 O), In at 2.21 Å (6 O)", "from_the_defect_Å": 3.0, "in_the_perfect_film": "Ga at 1.87 Å (4 O), Ga at 1.94 Å (4 O), Zn at 2.02 Å (4 O), In at 2.28 Å (6 O)", "moved_from_there_Å": 0.15, "initial-state_shift_in_r²SCAN_eV": -0.33, "of_which_the_change_from_the_perfect_film_eV": -0.97, "absorption_in_the_perfect_film": {"cross-section_in_Mb_at_every_0.5_eV_from_528_eV": {"r²SCAN, whole hole": "0.00 0.00 0.00 0.00 0.00 0.00 0.00 0.01 0.04 0.13 0.32 0.59 0.89 1.03 0.98 0.93 0.81 0.70 0.82 1.09 1.22 1.13 0.95 0.81 0.71 0.61 0.52 0.47 0.46 0.45 0.44 0.41 0.37 0.34 0.30 0.27 0.26 0.24 0.24 0.26 0.27", "r²SCAN, half a hole": "0.00 0.00 0.00 0.00 0.00 0.00 0.01 0.03 0.09 0.19 0.32 0.54 0.78 0.91 0.96 0.89 0.72 0.68 0.82 1.09 1.29 1.30 1.29 1.23 1.09 0.89 0.74 0.66 0.63 0.60 0.56 0.52 0.48 0.44 0.38 0.35 0.31 0.29 0.30 0.31 0.31", "LAK, whole hole": "0.00 0.00 0.00 0.00 0.00 0.00 0.00 0.01 0.05 0.15 0.33 0.59 0.88 0.98 0.94 0.91 0.80 0.68 0.78 1.04 1.18 1.07 0.89 0.79 0.70 0.60 0.50 0.46 0.45 0.44 0.43 0.39 0.36 0.33 0.30 0.26 0.26 0.24 0.24 0.26 0.26"}, "peaks_in_eV_(and_Mb)": {"r²SCAN, whole hole": "534.5 (1.03), 538.0 (1.22)", "r²SCAN, half a hole": "535.0 (0.96), 538.2 (1.31)", "LAK, whole hole": "534.4 (0.99), 538.0 (1.18)"}, "edge_eV": {"r²SCAN, whole hole": 532.84, "r²SCAN, half a hole": 532.76, "LAK, whole hole": 532.8}, "mean_energy_eV": {"r²SCAN, whole hole": 538.76, "r²SCAN, half a hole": 539.18, "LAK, whole hole": 538.75}}, "absorption_with_the_defect": {"cross-section_in_Mb_at_every_0.5_eV_from_528_eV": {"r²SCAN, whole hole": "0.00 0.00 0.00 0.00 0.00 0.02 0.07 0.19 0.41 0.68 0.88 0.92 0.86 0.86 0.77 0.64 0.63 0.69 0.80 0.83 0.72 0.60 0.56 0.55 0.52 0.51 0.50 0.47 0.45 0.42 0.39 0.39 0.42 0.45 0.45 0.40 0.39 0.38 0.36 0.35 0.33", "r²SCAN, half a hole": "0.00 0.00 0.00 0.00 0.02 0.06 0.13 0.25 0.41 0.60 0.77 0.88 0.94 0.90 0.79 0.74 0.72 0.82 0.98 1.00 0.86 0.78 0.75 0.70 0.68 0.67 0.62 0.58 0.55 0.51 0.48 0.48 0.51 0.54 0.52 0.48 0.46 0.44 0.41 0.38 0.38", "LAK, whole hole": "0.00 0.00 0.00 0.00 0.01 0.02 0.08 0.21 0.44 0.69 0.87 0.88 0.83 0.83 0.74 0.62 0.62 0.68 0.79 0.80 0.69 0.57 0.54 0.53 0.50 0.49 0.48 0.46 0.44 0.41 0.37 0.37 0.42 0.46 0.45 0.41 0.39 0.37 0.35 0.33 0.32"}, "peaks_in_eV_(and_Mb)": {"r²SCAN, whole hole": "533.3 (0.93), 537.3 (0.83), 544.7 (0.46)", "r²SCAN, half a hole": "534.1 (0.94), 537.3 (1.02), 544.6 (0.54)", "LAK, whole hole": "533.2 (0.90), 537.2 (0.81), 544.7 (0.46)"}, "edge_eV": {"r²SCAN, whole hole": 531.67, "r²SCAN, half a hole": 531.48, "LAK, whole hole": 531.61}, "mean_energy_eV": {"r²SCAN, whole hole": 538.57, "r²SCAN, half a hole": 538.79, "LAK, whole hole": 538.55}}, "change_from_the_perfect_film_eV": {"edge": {"r²SCAN, whole hole": -1.17, "r²SCAN, half a hole": -1.28, "LAK, whole hole": -1.19}, "mean energy": {"r²SCAN, whole hole": -0.19, "r²SCAN, half a hole": -0.39, "LAK, whole hole": -0.2}}, "run_times": ["r²SCAN ground state, with core levels and field gradients, in VASP, 2 runs (153 to 154 atoms): 434 to 523 s each on 16 vCPUs (AMD EPYC, Intel Xeon).", "r²SCAN single point with a core hole, and its absorption at that density, in VASP, 2 runs (153 to 154 atoms): 1,036 to 1,714 s each on 16 vCPUs (Intel Xeon).", "r²SCAN single point with half a core hole, and its absorption at that density, in VASP, 2 runs (153 to 154 atoms): 1,037 to 1,603 s each on 16 vCPUs (AMD EPYC, Intel Xeon).", "LAK single point with a core hole, and its absorption at that density, in VASP, 2 runs (153 to 154 atoms): 1,586 to 1,649 s each on 16 vCPUs (AMD EPYC, Intel Xeon).", "LAK ground state, with core levels and field gradients, in VASP, 2 runs (153 to 154 atoms): 616 to 736 s each on 16 vCPUs (AMD EPYC, Intel Xeon)."]}